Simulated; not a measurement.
{"formula": "BaBr2", "space_group": "P-62m", "property": "Pockels effect", "method": {"name": "r²SCAN perturbation theory for χ⁽²⁾, the Raman tensors and the Born charges, and r²SCAN+rVV10 finite displacements for the vibrations at Γ, in a clamped cell at 0 K and at low optical frequency", "program": "The DFT code, with our own scripts for combining those by Veithen, Gonze and Ghosez's formula", "known_error": "In our tests on ten bulk crystals with gaps over 1.5 eV in r²SCAN, a main entry was typically 16% from the measured one and 0.6 to 1.3 times it, but three or four times off against films of AlN and GaN, and other entries were rougher."}, "notes": ["r is in Voigt's notation, with x along a and z along c. Symmetry gives the entries that aren't listed, and all change sign in the inverted crystal.", "Each largest value is over all polarisations of the light and directions of the field. The field's sense, which isn't given, is the one that makes r positive, and its parts' signs follow that.", "A field E changes the refractive index n by −n³rE/2.", "The remaining notes are on the crystal's structure and ground state.", "The gap of a halide in r²SCAN+rVV10 is typically 25 to 35% too narrow, by our tests."], "structure": {"cell": {"a": 8.482, "c": 4.826}, "sites": [["Ba", "1a", 0, 0, 0], ["Ba", "2d", "1/3", "2/3", 0.5], ["Br", "3f", 0.4093, 0, 0], ["Br", "3g", 0.7435, 0, 0.5]], "relaxed_in": "r²SCAN+rVV10", "starting_structure": "a calculated one from the Materials Cloud three-dimensional crystals database, as copied in the data set Massive Atomic Diversity"}, "values": {"largest_r_pm_per_V": 0.41, "largest_n3r_pm_per_V": 2.76, "largest_n3r_over_the_permittivity_along_the_field_pm_per_V": 0.3, "of_the_largest_r": {"light_polarised": "along a", "field": "along a", "electrons_part_pm_per_V": 0.26, "ions_part_pm_per_V": 0.16, "clamped_permittivity_along_the_field": 9.33, "vibrations_that_give_most": [{"frequency_cm-1": 126, "part_pm_per_V": 0.85, "kinetic_energy": "72% on Br and 28% on Ba"}, {"frequency_cm-1": 63, "part_pm_per_V": -0.65, "kinetic_energy": "87% on Br and 13% on Ba"}]}, "r_pm_per_V": {"r11": 0.41}, "electrons_parts_pm_per_V": {"r11": 0.26}, "ions_parts_pm_per_V": {"r11": 0.16}, "refractive_indices_for_light_polarised": {"across c": 1.882, "along c": 1.857}}, "measured": ["Measured on BaBr2 (Pnma): refractive index 1.75 (single value).", "Measured on BaBr2 (Pnma): refractive index 1.793 (at 589 nm).", "Measured on BaBr2 (Pnma): refractive index 1.75 (at 589 nm, 298 K)."], "ground_state": {"method": "r²SCAN+rVV10", "program": "dft", "energy_above_hull_meV_per_atom": 0, "magnetic_order": "none"}, "notes_on_the_results": {"notes": ["The electrons' response keeps r²SCAN's own gap, which is about 4.3 eV on its k-mesh, though a mesh can miss the band edges. The cell is clamped, as above its acoustic resonances, so the part that a piezoelectric strain adds is left out.", "An assumed error of 0.06 eV/Å² in the force constants could change the largest r by about 0.05 pm/V.", "The product n³r is largest for about the same light and field as r.", "The ratio of n³r to the clamped permittivity along the field is largest for about the same light and field as r."]}, "run_times": {"this_property": ["r²SCAN DFPT Raman tensors and χ⁽²⁾ with their ground state (9 atoms, 16 k-points, 45-point k-mesh for the density and further k-points of its own for the field's response): 35 s on 16 vCPUs (AMD EPYC).", "r²SCAN+rVV10 finite-difference Γ-point phonons with their ground state (9 atoms, 45 k-points): 42 s on 16 vCPUs (Intel Xeon).", "r²SCAN DFPT permittivity and Born charges with their ground state (9 atoms, 45 k-points, further k-points of its own for the field's response): 28 s on 4 vCPUs (AMD EPYC).", "Together these used 22 vCPU-minutes."]}}